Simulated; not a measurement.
{"film": "amorphous In–Ga–Zn oxide (In:Ga:Zn = 5:1:3)", "defect": "an added H₂ molecule", "series": "H₂ molecules in amorphous In–Ga–Zn oxide (In:Ga:Zn = 5:1:3), from site to site", "method": "Plane-wave PAW DFT in our DFT code, at the one k-point (¼, ¼, ¼) and at the film's own fixed lattice. r²SCAN found the structures, with the middle of a smooth cutoff at 330 eV in the searches and then at 540 eV. HSE06, DD-PBE0 and HISS are single points at those structures, at 510 eV. DD-PBE0 has 1/ε∞ = 0.255 of exact exchange, by the film's calculated ε∞, and HISS is a double range-separated hybrid. An even number of electrons was relaxed without spin, and then tested for a lower magnetic state in r²SCAN, but in the hybrids only at saddles with a narrow gap. \"HSE06, relaxed\" is no single point, but has each structure converged again in HSE06. At each charge DFT relaxed starting structures about the site, and for a full shell that stayed there a learned potential proposed more. The lowest form at the site was taken, which needn't be the lowest in the cell. Where hops were searched, it then settled, step by step, into any lower minimum that it reaches with its electrons kept, either over less than 0.2 eV or, if that minimum is no hop away, by a way no higher than its lowest hop. Values are for the settled form unless they say otherwise. Only intact H₂ was searched, and a split pair may lie lower. Its turning is treated as a harmonic vibration, which is crude in a wide void. A formation energy has the Fermi level at the conduction edge, counts O from ½O₂ and H from ½H₂ at rest, and has Kumagai and Oba's correction for a charge's images. A level (q/q′) is the Fermi level at which those charges tie. Levels are counted from the same method's conduction edge in the perfect cell, with its atoms at rest, so a negative one is in the gap and a positive one in the band. That edge is at Γ, from a 2×2×2 mesh. Electrons that spread over more than a quarter of the atoms are the band's, and give no value. Atoms' shares and charges, lengths and harmonic wavenumbers are r²SCAN's. A free energy adds the ideal gas and three modes for each atom that comes or goes, and no other change in the film's vibrations or edges. To see whether the glass itself had relaxed, each full shell's form was undone, with any missing O put back in the best of up to 25 holes. A form one hop away wasn't, and may include such a gain. It's the end of one of the lowest few hops, and others may end lower. In, Ga and Zn count as bonded to O within 2.65, 2.35 and 2.5 Å, and to H within 2.45, 2.2 and 2.25. A bond to O is broken or made if it passes that by 0.15 Å on both sides. Coordinates are in Å from the O, the vacant site, the H or the middle of two H.", "film's_making": "The film is modelled by 6 cubic, periodic and stoichiometric cells of 168 atoms, with no surface and no hydrogen of their own. A learned potential cooled each from a melt, at 10 K/ps from 1,900 to 700 K, at no pressure. 2 more of this film's cells were dropped for beginning to crystallise. r²SCAN relaxed the cells to zero pressure, though a cube keeps a shear stress of about 1 GPa, and aged them: it put a vacancy (neutral, and +2) or a proton at each O, or a hydride beside each metal atom, relaxed, undid that and relaxed again, and kept any form that was over 0.04 eV lower with no O–O or metal–metal bond. A wider search can still find lower ones. A sputtered or ALD film isn't made so, and its structure may differ.", "known_errors": "At 34 sites r²SCAN's search was repeated with twice the effort and another seed. Of their 60 forms, 49 kept their energy within 0.05 eV. Seven came out lower, by up to 0.4 eV (about 30% of r²SCAN's gap), and four higher, by up to 0.75. Forms in five compositions were relaxed again in cells eight times as large, in r²SCAN at the lower cutoff and with no new search. Some bare vacancies then gave their electrons to the band, and fell by 0.4 to 1.5 eV (30% of r²SCAN's gap or more), so the small cell can hold forms that a film wouldn't. They were all three neutral ones whose filled level lay within 0.3 eV of the conduction edge, three of 13 from there to 0.7, and seven of nine at +1 within 0.6, but none of 13 deeper forms. With electrons kept at the defect, 39 levels moved by 0.05 eV (root mean square; 4% of that gap), and 81 formation energies by 0.06, but 20 others, in which more than five atoms move over 0.5 Å, by 0.18 (15%). At the same structures, 16 r²SCAN levels differed in VASP by 0.04 eV, and 40 formation energies by 0.07 (root mean squares; 3 and 5% of the gap). From each method's conduction edge, 29 levels lay on average 0.57 eV higher in r²SCAN than in the RPA with G₀W₀'s edge, and 0.40 higher in HSE06 (19 and 14% of G₀W₀'s gap). DD-PBE0's and HISS's differed from the RPA's by 2 and 5% of it (root mean squares), though their gaps are 17% wider.", "lab_check": "We found no measured energy of H₂ in such a film, so that is unchecked. In crystalline ZnO, r²SCAN's harmonic H–H stretch was 1.4% under the one that measured lines imply.", "cell": {"atoms": "In40 Ga8 Zn24 O96", "side_Å": 12.89, "film's_density_g/cm³": 6.31}, "site": "cell 6, site 152, an O that was chosen beside its cell's widest void", "cell's_gap_eV": {"r²SCAN": 1.07, "HSE06": 2.14, "DD-PBE0": 2.88, "HISS": 3.07, "HSE06, relaxed": 2.16}, "charges": [{"charge": "0", "starting_structures": "33, of which 5 went to another place or bonding", "hydrogen_is": "one H on metal and a hydroxyl", "hydrogen": [{"nearest_O_Å": 0.985, "next_O_Å": 2.3, "between_those_O_Å": 2.8, "nearest_O's_metals": "In at 2.19 Å (6 O), In at 2.32 Å (5 O), In at 2.41 Å (6 O)", "other_H_Å": 1.587, "Bader_charge_e": 0.57}, {"nearest_O_Å": 2.479, "its_metals": "Zn at 1.73 Å (5 O), Zn at 2.03 Å (4 O)", "other_H_Å": 1.587, "Bader_charge_e": -0.49}], "from_the_chosen_site_Å": 2.48, "film's_change": {"furthest_move": "O by 0.64 Å", "move_over_0.5_Å": "1 O", "bonds_broken": "1 In–O", "bonds_made": "1 In–O"}, "atoms_within_3.5_Å_xyz": "H -0.29 0.39 0.63; H 0.29 -0.39 -0.63; O -1.05 0.86 1.04; Zn -0.35 0.41 -2.02; Zn 0.54 -2.13 0.38; O 0.67 -1.08 2.11; In -2.50 -0.71 0.14; O -1.36 -2.53 0.00; O 0.22 2.43 -1.66; O -2.59 0.65 -1.40; In -0.18 2.99 0.34; O 1.68 2.26 1.24; In 2.09 0.58 2.40; In -1.10 0.07 3.09; O 1.42 0.18 -3.07; O 1.74 -2.72 -1.06; O -1.18 -1.52 -2.88", "H's_wavenumbers_cm⁻¹": [3322, 1198, 1005, 932, 724, 647], "formation_energy_eV": {"r²SCAN": 0.03, "HSE06": 0.03, "DD-PBE0": 0.01, "HISS": -0.07, "HSE06, relaxed": 0.02}, "to_add_for_a_free_energy_eV": {"for its H, against 0.05 bar of H₂": {"100 °C": 0.72, "250 °C": 0.96, "400 °C": 1.2}}}], "notes": ["At charge 0, it settled outside the places or the bonding that were searched, and the values are for where it went."], "note_on_the_runs": "A run of rough relaxations has up to four, with the time of all and the steps of the longest.", "run_times": ["rough r²SCAN relaxations of a search, in our DFT code, 12 runs (168 to 170 atoms): 50 to 797 s each on 8 vCPUs (AMD EPYC, Intel Xeon).", "relaxations with a learned potential, and not DFT (170 atoms): 9 s on one shared H100.", "r²SCAN relaxation and single point, in our DFT code, 3 runs (168 to 170 atoms): 260 to 360 s each on 8 vCPUs (AMD EPYC).", "single points in HSE06, DD-PBE0, HISS, with the search for lower states, in our DFT code, 2 runs (168 to 170 atoms): 39 to 61 s each on one H200.", "HSE06 relaxation and single point, in our DFT code, 2 runs (168 to 170 atoms): 23 to 31 s each on one H200.", "r²SCAN force constants by finite differences, in our DFT code (170 atoms): 651 s on 8 vCPUs (AMD EPYC).", "the molecule H₂ in each method, in our DFT code (2 atoms): 44 s on one H200.", "single points in r²SCAN, HSE06, DD-PBE0, HISS, with the search for lower states, in our DFT code (168 atoms): 125 s on one H200.", "single points in HSE06, with the search for lower states, in our DFT code (168 atoms): 42 s on one H200."]}